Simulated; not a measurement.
{"material": "amorphous SiO₂/largely crystalline HfO₂ with an oxide layer of 50% Po and 50% Y, at 3.6×10¹⁴ cations/cm²", "family": "thinner and thicker dipole layers between amorphous silica and largely crystalline hafnia", "design": {"dopant": "Y", "codopant": "Po", "share": 50, "cations": 4}, "added_cations_1e14_per_cm2": {"Po": 1.81, "Y": 1.81}, "method": "Learned potentials made this structure. NEP89 quenched the two films, and PET-MAD relaxed them, and then, with every mass set to 25 u, melted the middle of the stack at 5000 K, held it at 3200 K for 4.5 ps, cooled it to 1400 K in 9 ps and then to 100 K, and relaxed it. r²SCAN at 500 eV (PAW, Γ point, dipole correction) then relaxed it for up to 12 steps, towards 0.12 eV/Å. Atoms tagged 0 stayed where the potentials put them, and those tagged 2 moved as one body. The undoped stacks' and crystalline oxides' values were calculated beforehand in the DFT code, with the same PAW files. A threshold shift is the vacuum step of a blank, which is the same stack with a layer of HfO₂, less this stack's. The blank's layer has as many cations as this one. What HSE06 adds to the blank is taken from a blank with eight. No cell was tested for whether bonds still join the silica to the hafnia.", "check_against_measurements": "At this dose the method failed its check. With La, Al and Y, mean shifts from the blank were 0.165 V off, where predicting no shift gives 0.166, though the three came out in the measured order. From the stack with no layer, which wasn't the check's zero, they were 0.05 V off. The measured values were interpolated or scaled from other doses, and the other elements and quantities are unchecked at this one. No measured shift was compared for Po. Measured with Y alone, in other stacks: −0.14 V for 0.1 nm of its oxide, and −0.22 V for 0.7 nm (Zheng et al., IEEE Transactions on Electron Devices, 2022).", "limits": "There is no silicon channel, gate metal or fixed charge, and the layer was put at the interface by hand. The potentials have no explicit long-range electrostatics. PET-MAD's energies favour large dipoles more than r²SCAN's do, so it probably exaggerates differences between layers. The slab's free faces can set its gap. The melt's height is fixed by an assumed volume for each oxide, which the added thickness mostly repeats.", "note": "This is one small glass. Its step scatters from glass to glass by 0.6 to 1.2 V, depending on the layer, so only the mean of many is a prediction. A state's shares are as the DFT code divides it among the atoms, and another division would give other shares.", "zero_of_the_shifts": "The blank only adds HfO₂ to HfO₂, which should shift nothing, yet its vacuum step lies 0.21 ± 0.05 V from that of the stack with no layer, for an unknown cause. So the zero of these shifts is unsure by about that much, and those from the blank were mostly more negative than the measured ones.", "threshold_shift_of_all_cells_V": {"mean": -0.517, "standard_error": 0.073, "cells": 127, "mean_from_the_stack_with_no_layer": -0.297}, "r2SCAN": {"vacuum_step_hafnia_less_silica_eV": -0.321, "slab_gap_eV": 1.61, "highest_filled_state_shares": {"O": 0.95, "Si": 0.0, "Hf": 0.05, "Po": 0.0, "Y": 0.0}, "lowest_empty_state_shares": {"O": 0.44, "Si": 0.04, "Hf": 0.0, "Po": 0.53, "Y": 0.0}, "threshold_shift_V": -0.761, "largest_force_left_eV_per_angstrom": 0.12, "dopants": {"Po": {"effective_coordination_number": 3.48, "oxygen_bond_angstrom": 2.084, "share_of_its_oxygens_on_Si": 0.57, "share_of_its_oxygens_on_Hf": 0.43}, "Y": {"effective_coordination_number": 5.1, "oxygen_bond_angstrom": 2.273, "share_of_its_oxygens_on_Si": 0.69, "share_of_its_oxygens_on_Hf": 0.54}}, "Si_O_Si_bridges": 39, "oxygens_on_one_Si": 18, "O_O_bonds": 0}, "structure_from_the_learned_potentials": {"cell_angstrom": [10.5, 10.5, 28.0], "elements": "O O Si Si Si Si O Si O O O Si O O O O O O O O Si Si Si Si O O O O O O O Si O O O O O O Si O Si O O O Si Si Si Si O O Si Si Si O O O Si O O O O O O Si Si Si O O O O O O Hf O O O Hf O Hf O O Hf Hf O Hf O O O O Hf O Hf Hf O O O O O O O O O O O O O O O O Hf O O Hf Hf O Hf O O O O Hf Hf Hf O Hf Hf Hf Hf O O O O O O Hf O O O O Hf Hf O O Hf Po O Po O O O O O Y Y O", "tags": "01000011111001110101001001000010001001101101101111101111101100010011000011211122222122212221112211222121211111121222211212121221121122211211212111111111111", "positions_angstrom": [[1.488, 1.186, 6.922], [3.466, 1.492, 9.746], [5.208, 3.607, 6.266], [2.001, 6.512, 8.487], [0.108, 1.765, 7.616], [2.524, 10.424, 6.696], [9.164, 3.178, 11.106], [0.197, 8.496, 14.658], [3.615, 3.269, 11.665], [3.244, 0.644, 12.191], [8.792, 10.434, 15.36], [10.142, 4.735, 7.916], [2.964, 9.984, 8.215], [0.255, 6.956, 11.695], [4.498, 9.695, 10.394], [4.825, 9.405, 13.178], [0.076, 7.246, 5.122], [10.332, 9.236, 13.228], [6.92, 10.474, 6.134], [8.394, 8.75, 11.535], [5.449, 0.636, 6.468], [6.545, 5.991, 6.407], [3.923, 4.838, 11.41], [3.738, 6.014, 6.131], [5.057, 3.62, 7.882], [6.735, 3.913, 9.911], [7.717, 6.801, 5.652], [5.443, 2.107, 5.789], [2.614, 6.814, 5.298], [1.752, 9.341, 5.764], [2.167, 7.241, 9.863], [5.653, 4.68, 8.945], [9.348, 0.839, 7.107], [1.266, 7.563, 7.49], [1.274, 7.332, 14.358], [9.539, 5.99, 7.096], [3.376, 6.123, 7.716], [2.638, 8.473, 11.984], [8.245, 4.322, 10.375], [9.103, 8.836, 6.237], [3.82, 9.601, 11.92], [10.483, 1.727, 9.227], [10.342, 3.314, 7.136], [0.635, 9.416, 15.893], [5.36, 5.618, 13.826], [9.23, 7.217, 6.051], [2.875, 1.911, 11.209], [7.323, 0.506, 15.592], [4.42, 5.14, 9.89], [9.024, 4.532, 8.996], [10.264, 2.008, 10.816], [4.172, 0.146, 9.093], [1.846, 7.117, 11.46], [8.178, 5.727, 11.143], [10.452, 9.32, 10.289], [4.12, 2.716, 16.561], [9.258, 6.116, 15.878], [7.96, 9.428, 8.331], [1.286, 2.24, 11.318], [9.631, 0.774, 11.678], [6.523, 4.466, 5.84], [3.907, 4.44, 5.703], [3.986, 0.092, 5.948], [9.791, 9.69, 11.794], [1.427, 7.761, 5.874], [8.323, 10.082, 6.905], [5.209, 5.238, 12.286], [2.659, 5.746, 11.861], [5.176, 6.732, 5.94], [1.083, 5.178, 8.527], [6.45, 5.825, 8.058], [5.37, 0.556, 8.088], [7.529, 6.876, 18.652], [3.808, 8.805, 18.524], [7.597, 4.318, 21.056], [0.477, 1.297, 17.049], [0.417, 2.046, 18.879], [9.361, 6.093, 19.228], [7.598, 8.098, 22.434], [0.602, 6.852, 20.853], [4.098, 4.323, 21.065], [5.848, 5.434, 21.339], [4.096, 8.101, 22.44], [3.475, 9.126, 15.528], [5.848, 0.19, 21.347], [0.598, 4.322, 21.065], [9.347, 1.553, 22.827], [5.886, 5.6, 19.053], [2.346, 1.557, 22.834], [4.097, 2.853, 22.458], [5.848, 1.555, 22.825], [0.676, 6.839, 18.634], [9.529, 9.994, 17.265], [9.211, 3.085, 18.73], [2.348, 9.25, 22.871], [2.347, 4.002, 22.878], [5.785, 2.874, 18.623], [9.175, 5.201, 14.567], [9.344, 3.998, 22.876], [0.6, 9.576, 21.055], [4.09, 1.604, 20.872], [4.129, 0.351, 17.199], [2.346, 6.807, 22.818], [7.508, 0.847, 17.224], [7.596, 1.6, 20.87], [2.405, 1.381, 14.892], [0.165, 6.08, 16.737], [5.405, 7.539, 16.852], [4.026, 6.442, 14.416], [5.785, 9.425, 17.881], [6.222, 9.74, 15.699], [4.085, 6.852, 20.854], [5.126, 8.165, 14.946], [0.599, 8.1, 22.439], [5.85, 9.246, 22.866], [2.348, 0.196, 21.352], [7.598, 9.572, 21.048], [2.356, 5.884, 19.279], [8.004, 8.743, 17.824], [4.096, 9.577, 21.055], [2.287, 6.158, 15.597], [0.597, 2.853, 22.459], [3.981, 1.71, 18.668], [9.349, 6.803, 22.807], [2.388, 9.482, 17.298], [9.348, 5.433, 21.339], [2.347, 5.44, 21.343], [4.185, 6.83, 18.62], [5.82, 0.441, 19.274], [5.851, 3.999, 22.877], [6.48, 1.59, 14.822], [2.305, 0.448, 19.16], [5.846, 6.806, 22.805], [0.599, 1.605, 20.872], [7.597, 2.851, 22.455], [2.217, 2.893, 18.337], [9.371, 0.507, 19.148], [9.346, 9.243, 22.864], [0.48, 8.811, 18.3], [2.008, 2.652, 16.216], [9.349, 0.19, 21.348], [5.973, 8.071, 19.286], [7.596, 6.846, 20.851], [7.582, 1.972, 18.874], [8.972, 8.054, 9.644], [3.886, 5.365, 17.042], [5.534, 4.222, 16.77], [7.975, 6.01, 16.848], [2.334, 7.356, 17.232], [6.495, 6.782, 13.961], [5.48, 4.269, 14.671], [9.31, 7.663, 15.086], [4.387, 0.748, 14.834], [8.816, 6.568, 13.0], [1.748, 4.321, 15.301]]}, "structure_after_r2SCAN": {"cell_angstrom": [10.5, 10.5, 28.0], "elements": "O O Si Si Si Si O Si O O O Si O O O O O O O O Si Si Si Si O O O O O O O Si O O O O O O Si O Si O O O Si Si Si Si O O Si Si Si O O O Si O O O O O O Si Si Si O O O O O O Hf O O O Hf O Hf O O Hf Hf O Hf O O O O Hf O Hf Hf O O O O O O O O O O O O O O O O Hf O O Hf Hf O Hf O O O O Hf Hf Hf O Hf Hf Hf Hf O O O O O O Hf O O O O Hf Hf O O Hf Po O Po O O O O O Y Y O", "tags": "01000011111001110101001001000010001001101101101111101111101100010011000011211122222122212221112211222121211111121222211212121221121122211211212111111111111", "positions_angstrom": [[1.488, 1.186, 6.922], [3.488, 1.526, 9.707], [5.208, 3.607, 6.266], [2.001, 6.512, 8.487], [0.108, 1.765, 7.616], [2.524, 10.424, 6.696], [9.24, 3.343, 11.118], [0.53, 8.768, 14.514], [3.729, 3.311, 11.659], [3.245, 0.684, 12.108], [9.184, 10.778, 15.17], [10.142, 4.735, 7.916], [2.964, 9.984, 8.215], [0.378, 7.116, 11.685], [4.595, 9.729, 10.356], [5.068, 9.638, 13.04], [0.076, 7.246, 5.122], [10.645, 9.482, 13.079], [6.92, 10.474, 6.134], [8.542, 8.882, 11.516], [5.449, 0.636, 6.468], [6.545, 5.991, 6.407], [3.998, 4.896, 11.422], [3.738, 6.014, 6.131], [5.057, 3.62, 7.882], [6.747, 3.992, 9.964], [7.717, 6.801, 5.652], [5.443, 2.107, 5.789], [2.614, 6.814, 5.298], [1.752, 9.341, 5.764], [2.219, 7.254, 9.847], [5.653, 4.68, 8.945], [9.348, 0.839, 7.107], [1.266, 7.563, 7.49], [1.636, 7.631, 14.239], [9.539, 5.99, 7.096], [3.376, 6.123, 7.716], [2.835, 8.514, 11.941], [8.269, 4.436, 10.369], [9.103, 8.836, 6.237], [3.943, 9.699, 11.886], [10.494, 1.801, 9.222], [10.342, 3.314, 7.136], [0.985, 9.722, 15.717], [5.613, 5.903, 13.708], [9.23, 7.217, 6.051], [2.93, 1.984, 11.174], [7.72, 0.867, 15.388], [4.419, 5.158, 9.872], [8.981, 4.527, 8.942], [10.32, 2.164, 10.798], [4.172, 0.146, 9.093], [1.976, 7.192, 11.466], [8.285, 5.891, 11.053], [10.547, 9.452, 10.181], [4.528, 3.15, 16.473], [9.639, 6.421, 15.806], [7.96, 9.428, 8.331], [1.356, 2.392, 11.262], [9.683, 0.915, 11.61], [6.523, 4.466, 5.84], [3.907, 4.44, 5.703], [3.986, 0.092, 5.948], [9.942, 9.848, 11.707], [1.427, 7.761, 5.874], [8.323, 10.082, 6.905], [5.297, 5.383, 12.228], [2.728, 5.79, 11.872], [5.176, 6.732, 5.94], [1.083, 5.178, 8.527], [6.45, 5.825, 8.058], [5.37, 0.556, 8.088], [7.923, 7.326, 18.53], [4.205, 9.244, 18.356], [8.008, 4.784, 20.904], [0.947, 1.623, 16.897], [0.843, 2.44, 18.72], [9.761, 6.541, 19.086], [8.009, 8.565, 22.283], [1.013, 7.318, 20.702], [4.508, 4.79, 20.914], [6.259, 5.9, 21.187], [4.507, 8.568, 22.289], [3.875, 9.496, 15.415], [6.259, 0.656, 21.196], [1.009, 4.789, 20.913], [9.758, 2.019, 22.676], [6.272, 6.04, 18.894], [2.758, 2.024, 22.683], [4.508, 3.32, 22.307], [6.259, 2.021, 22.673], [1.067, 7.294, 18.526], [9.928, 10.402, 17.092], [9.643, 3.484, 18.523], [2.759, 9.716, 22.72], [2.758, 4.468, 22.726], [6.225, 3.303, 18.464], [9.508, 5.426, 14.557], [9.755, 4.464, 22.725], [1.011, 10.043, 20.903], [4.501, 2.071, 20.72], [4.536, 0.777, 17.031], [2.757, 7.274, 22.667], [7.907, 1.281, 17.0], [8.007, 2.066, 20.718], [2.854, 1.81, 14.697], [0.562, 6.45, 16.632], [5.801, 7.91, 16.715], [4.347, 6.778, 14.337], [6.172, 9.853, 17.729], [6.617, 10.095, 15.526], [4.496, 7.319, 20.703], [5.491, 8.496, 14.824], [1.01, 8.566, 22.288], [6.261, 9.712, 22.715], [2.759, 0.662, 21.201], [8.009, 10.039, 20.897], [2.745, 6.324, 19.138], [8.398, 9.16, 17.658], [4.507, 10.043, 20.903], [2.628, 6.516, 15.548], [1.008, 3.319, 22.308], [4.402, 2.141, 18.51], [9.76, 7.269, 22.655], [2.765, 9.909, 17.155], [9.758, 5.9, 21.187], [2.758, 5.906, 21.192], [4.561, 7.271, 18.5], [6.247, 0.872, 19.098], [6.262, 4.466, 22.726], [6.871, 1.896, 14.544], [2.724, 0.882, 18.999], [6.257, 7.272, 22.654], [1.01, 2.071, 20.721], [8.008, 3.317, 22.304], [2.611, 3.312, 18.193], [9.754, 0.935, 18.978], [9.757, 9.709, 22.713], [0.854, 9.263, 18.158], [2.436, 3.031, 16.061], [9.76, 0.656, 21.196], [6.363, 8.519, 19.143], [8.007, 7.312, 20.699], [8.021, 2.37, 18.699], [9.06, 8.172, 9.656], [4.235, 5.778, 16.953], [5.909, 4.686, 16.715], [8.344, 6.376, 16.757], [2.687, 7.799, 17.125], [6.77, 7.062, 13.719], [5.897, 4.636, 14.619], [9.652, 7.919, 14.932], [4.793, 1.083, 14.689], [9.02, 6.684, 12.956], [2.112, 4.689, 15.166]]}, "run_times": ["melt and quench of 2 cells with the learned potential PET-MAD, 64 runs (155 atoms): 2,011 to 4,575 s each on 4 vCPUs (AMD EPYC, Intel Xeon).", "r²SCAN relaxation, 128 runs (155 atoms): 317 to 1,698 s each on 16 vCPUs (AMD EPYC, Intel Xeon).", "HSE06 single point, 4 runs (155 atoms): 602 to 861 s each on 16 vCPUs (AMD EPYC)."]}